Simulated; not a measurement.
{"formula": "MnFeB", "space_group": "P-1", "property": "orbital make-up of the electronic states", "method": {"name": "r²SCAN, with Löwdin's projections of the states", "program": "our DFT code", "known_error": "In our tests on 61 crystals, our DFT code and VASP agreed within 0.05 eV on a centre and 1 point on a share nine times in ten, but another choice of orbitals often changes a share by 10 to 60% of itself, and typically moves a centre by 0.1 eV, or by 0.3 for an early metal's d and 0.7 for a metal's p."}, "notes": ["Our DFT code projects the states on free atoms' orbitals, made orthogonal by Löwdin's method, and our own script averages over energy, so counts and shares are approximate.", "A shell's centre is the mean energy of the middle 80% of its filled states, over all its element's atoms, and its marks are the means around their 10% and 90% points. Its count includes its share of the bonds, so a formally empty shell has one too.", "Energies are from the Fermi level, and states are counted down to −12 eV, or −17 for B 2p. A shell may have gaps between its marks, so its centre is a mean and needn't be a level. Weight in a distant band can pull a mark far out, and the centre too.", "Densities of states are of both spins, and are converged to about 5%, except beside narrow peaks and in dips. Those at the Fermi level are averaged over about 0.1 eV, so beside a steep edge they take in its tail.", "The rest of the states lies in shells that aren't named, such as most elements' outer s, or in no orbital, as between the atoms. Most metals' empty p shells aren't projected on, so their neighbours' counts and shares take in part of that weight.", "The remaining notes are on the crystal's structure and ground state.", "The crystal's structure is within 0.1 Å of space group C2/m.", "r²SCAN puts the magnetic metals Cr, Fe and Co too low in energy beside many of their compounds, so one that has been made can seem unstable, most of all where that element is among its competing phases.", "r²SCAN can give a metal moments that are too large, or that the real one lacks, and can choose the wrong order."], "caution": "The crystal's structure or ground state is in some doubt; see the notes after the results.", "structure": {"cell": {"a": 4.201, "b": 4.202, "c": 4.217, "alpha": 105.68, "beta": 118.25, "gamma": 104.37}, "sites": [["Mn", "2i", 0.1569, 0.4845, 0.3318], ["Fe", "2i", 0.3253, 0.1658, 0.8471], ["B", "2i", 0.2809, 0.994, 0.2807]], "relaxed_in": "r²SCAN", "starting_structure": "a calculated one from the Materials Project"}, "values": {"filled_shells": {"Mn 3d": {"electrons_per_atom": 5.7, "centre_eV": -2.93, "lower_mark_eV": -5.3, "upper_mark_eV": -0.9}, "Fe 3d": {"electrons_per_atom": 6.7, "centre_eV": -2.89, "lower_mark_eV": -5.2, "upper_mark_eV": -0.9}, "B 2p": {"electrons_per_atom": 2.8, "centre_eV": -4.83, "lower_mark_eV": -8.5, "upper_mark_eV": -1.7}}, "states_at_the_fermi_level_per_eV_per_atom": 0.39, "mean_states_per_eV_per_atom_in_ranges_from_the_fermi_level": {"−1.5 to 0 eV": 0.69, "−0.3 to 0 eV": 0.44, "0 to 0.3 eV": 0.5, "0 to 1.5 eV": 0.73}, "shares_at_the_fermi_level_percent": {"Fe 3d": 42, "Mn 3d": 41, "B 2p": 10, "the rest": 7}, "states_at_the_fermi_level_per_eV_per_atom_of_its_element": {"Mn 3d": 0.48, "Fe 3d": 0.49, "B 2p": 0.12}}, "ground_state": {"method": "r²SCAN", "program": "our DFT code", "energy_above_hull_meV_per_atom": 88, "magnetic_order": "antiferromagnetic"}, "notes_on_the_results": {"notes": ["Within 1.5 eV of the Fermi level the density of states, per eV and atom and averaged over about 0.1 eV, is highest (1.00) at −1.35 eV. Within 1.5 eV of the Fermi level it is lowest (0.39) at −0.05 eV.", "The remaining notes are on the crystal's structure and ground state.", "The crystal's relaxation began in space group Fmmm with 6 atoms in the primitive cell, and didn't keep that symmetry.", "Against the structure on which the magnetic orders were first compared, the lowest one's relaxation strains the crystal by up to 1.8% and shifts atoms by up to 0.15 Å."]}, "run_times": {"this_property": ["Our DFT code, r²SCAN single point with density of states (12 atoms, 486 k-points, 2,560-point k-mesh for the density of states, spin-polarised): 3.4 min on 16 vCPUs (AMD EPYC)."]}}